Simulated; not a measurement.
{"formula": "Ca2Pd6Sn", "space_group": "C2/m", "property": "Bader charges", "method": {"name": "r²SCAN, with Bader's analysis of the density", "program": "our DFT code", "known_error": "In our tests on over 100 crystals, our DFT code's and VASP's mean charges of an element differed by 0.01 e in the median, and by about 0.3 e at most, in perchlorates, where our DFT code's match a calculation with all the electrons."}, "notes": ["A Bader charge is not an oxidation state: in a salt it's usually smaller, and in an alloy it also counts how the atoms share the space.", "Our own script averages the atoms' charges, and gives any maximum of the density on a bond between two like atoms of a non-metal or metalloid to those atoms.", "Electrons between the atoms, as in an electride, count as an atom's unless the density has a maximum there.", "The values leave out spin–orbit coupling."], "structure": {"cell": {"a": 9.824, "b": 5.687, "c": 6.342, "beta": 104.24}, "sites": [["Ca", "4i", 0.358, 0, 0.1623], ["Pd", "4i", 0.1182, 0, 0.6782], ["Pd", "8j", 0.1382, 0.2613, 0.322], ["Sn", "2a", 0, 0, 0]], "relaxed_in": "r²SCAN", "starting_structure": "a calculated one from the Alexandria database"}, "values": {"mean_charges_e": {"Ca": 1.41, "Pd": -0.55, "Sn": 0.48}, "mean_basin_volumes_Å3": {"Ca": 13.5, "Pd": 20.9, "Sn": 19.3}}, "ground_state": {"method": "r²SCAN", "program": "our DFT code", "energy_above_hull_meV_per_atom": 38, "magnetic_order": "none"}, "run_times": {"this_property": ["Our DFT code, r²SCAN single point with Bader charges (9 atoms, 540 k-points): 15 s on 16 vCPUs (AMD EPYC)."]}}